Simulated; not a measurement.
{"formula": "Li2Ba2CeS5", "space_group": "C2/m", "property": "band gap", "method": {"name": "HSE06, without phonons or spin–orbit coupling, but for the values that name the coupling", "program": "dft", "known_error": "In our three tests on gaps that end in an empty f level, HSE06 without spin–orbit coupling lay 0 to 1.1 eV above the measured optical gap."}, "notes": ["HSE06's band edges were sought on its k-mesh, at points where the ground state's bands lie at or near their edges, and where its own levels pointed to a narrower gap. So a place that symmetry doesn't fix is usually taken from those bands, and is only rough.", "The change that spin–orbit coupling makes to the gap is from HSE06 made self-consistent with it.", "Coordinates of k are in the reciprocal axes of the conventional cell.", "The remaining notes are on the crystal's structure and ground state.", "r²SCAN leaves the 4f electron of trivalent Ce at the Fermi level, which can make an insulator a metal. A partly filled 4f shell has several states in r²SCAN, and a calculation can end in one that is up to 0.1 eV per atom above the lowest."], "caution": "The crystal's structure or ground state is in some doubt; see the notes after the results.", "values": {"band_gap_eV": 2.18, "gap_type": "indirect", "valence_top_at": "zone-boundary point k = (0, 0, 0.5)", "conduction_bottom_at": "near k = (0, 0.44, 0)", "least_direct_gap_eV": 2.36, "least_direct_gap_at": "zone-boundary point k = (0.5, 0.5, −0.5)", "band_gap_with_spin_orbit_eV": 2.06, "conduction_bottom_with_spin_orbit_at": "zone-boundary point k = (0.5, 0.5, 0)", "least_direct_gap_with_spin_orbit_eV": 2.25}, "structure": {"cell": {"a": 13.707, "b": 4.205, "c": 9.71, "beta": 118.17}, "sites": [["Li", "4i", 0.4293, 0, 0.6763], ["Ba", "4i", 0.172, 0, 0.7133], ["Ce", "2a", 0, 0, 0], ["S", "2d", 0, 0.5, 0.5], ["S", "4i", 0.1542, 0, 0.2997], ["S", "4i", 0.3943, 0, 0.065]], "relaxed_in": "r²SCAN", "starting_structure": "a guess, made by putting other elements into another crystal's structure, and relaxing or resizing it with learned potentials"}, "ground_state": {"method": "r²SCAN", "program": "dft", "energy_above_hull_meV_per_atom": 0, "band_gap_eV": 1.19, "magnetic_order": "none"}, "notes_on_the_results": {"notes": ["The remaining notes are on the crystal's structure and ground state.", "Its Ce comes out tetravalent, with no moment, which is doubtful in a compound without N, O, F or Cl: in our tests Ce was trivalent in all 30 such compounds that had a gap and a measured structure, though most of their formulas ask for that. So the real crystal, if it exists, may have moments on Ce, and then a narrower gap or none, whatever the method's usual error."]}, "run_times": {"this_property": ["HSE06 single point with band energies, 2 runs (10 atoms): 2.0 min (81 k-points, bands at 6 k-points) and 2.5 min (30 k-points, bands at 5 k-points) on 16 vCPUs (Intel Xeon).", "r²SCAN+SOC single point with band energies (10 atoms, 30 k-points, with a search for the band edges over many further k-points): 8 s on 16 vCPUs (Intel Xeon).", "HSE06+SOC single point with band energies (10 atoms, 30 k-points, bands at 2 k-points): 4.8 min on 16 vCPUs (Intel Xeon).", "Together these used 2.5 vCPU-hours."]}}